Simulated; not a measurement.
{"formula": "Tl3Sc2SbS6", "space_group": "C2/m", "property": "effective masses", "method": {"name": "r²SCAN without spin–orbit coupling or phonons, as the bare bands' conductivity masses, averaged over each edge's carriers at 300 K", "program": "The DFT code and BoltzTraP2 26.3.1", "known_error": "In our tests against HSE06 with spin–orbit coupling, r²SCAN's mean masses were 8% off for the electrons of 12 semiconductors and 13% off for the holes of nine, which were mostly too light."}, "notes": ["A carrier's mass is the harmonic mean over directions.", "The distance to the next band is the least at one k-point, among the states within 0.1 eV of the edge.", "Spin–orbit coupling on its heavy atoms can change the masses markedly.", "Coordinates of k are in the reciprocal axes of the conventional cell.", "The remaining notes are on the crystal's structure and ground state.", "With spin–orbit coupling a gap in r²SCAN is usually too narrow, so it needn't be nearer the real one than the gap without."], "caution": "The crystal's structure or ground state is in some doubt; see the notes after the results.", "structure": {"cell": {"a": 6.718, "b": 11.629, "c": 7.763, "beta": 106.75}, "sites": [["Tl", "2a", 0, 0, 0], ["Tl", "4g", 0, 0.3357, 0], ["Sc", "4h", 0, 0.1667, 0.5], ["Sb", "2d", 0, 0.5, 0.5], ["S", "4i", 0.2171, 0, 0.6905], ["S", "8j", 0.2373, 0.3267, 0.6922]], "relaxed_in": "r²SCAN", "starting_structure": "a calculated one from the Alexandria database"}, "values": {"electron_mass_mₑ": 0.29, "electron_masses_by_direction_mₑ": {"along b": 0.27, "at 6° from a": 0.3, "at 6° from the normal to the ab plane": 0.32}, "electron_density_of_states_mass_mₑ": 0.63, "effective_density_of_conduction_states_at_300_K_per_cm3": 1.3e+19, "conduction_bottom_at": "zone-boundary point k = (0.5, 0.5, −0.5)", "distance_to_the_next_conduction_band_eV": 1.0, "hole_mass_mₑ": 0.46, "hole_masses_by_direction_mₑ": {"at 3° from the normal to the ab plane": 0.27, "along b": 0.7, "at 3° from a": 0.73}, "hole_density_of_states_mass_mₑ": 0.5, "effective_density_of_valence_states_at_300_K_per_cm3": 8.9e+18, "valence_top_at": "zone-boundary point k = (0, 0, 0.5)", "distance_to_the_next_valence_band_eV": 0.44}, "ground_state": {"method": "r²SCAN", "program": "dft", "energy_above_hull_meV_per_atom": 15, "magnetic_order": "none"}, "notes_on_the_results": {"notes": ["The remaining notes are on the crystal's structure and ground state.", "Without spin–orbit coupling, a narrow gap in r²SCAN of a compound of Sb, Te, Hg or Tl can be too wide as well as too narrow."]}, "run_times": {"this_property": ["r²SCAN single point with band energies (12 atoms, 32 k-points, bands at 55 k-points): 24 s on 4 vCPUs (Intel Xeon).", "r²SCAN single point with band energies, 5 runs (12 atoms, 32 k-points): from 12 s (bands at 320 k-points) to 28 s (bands at 279 k-points) on 16 vCPUs (Intel Xeon), summing to 89 s.", "BoltzTraP2, band interpolation and Boltzmann transport (12 atoms, 3 bands, 651 irreducible k-points): 21 s on 4 vCPUs (AMD EPYC).", "Together these used 27 vCPU-minutes."]}}